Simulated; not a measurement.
{"formula": "V4Mo5Cr", "space_group": "P4/mmm", "property": "plasma frequency and Fermi velocity", "method": {"name": "r²SCAN", "program": "The DFT code and BoltzTraP2 26.3.1", "known_error": "In our tests on 28 metals, its plasma frequencies missed the measured ones by 13% in the median and were mostly too high, most of all in the magnets Fe and FeSn, at 1.7 and 2.6 times the measured."}, "notes": ["BoltzTraP2 interpolated the bands from 904 irreducible k-points. The sums over the Fermi surface are at 300 K, without spin–orbit coupling. The plasma frequency is Drude's, unscreened. All electrons are taken to have one mean free path λ, which isn't calculated. Correlations that make electrons heavier are left out.", "The remaining notes are on the crystal's structure and ground state.", "r²SCAN puts the magnetic metals Cr, Fe and Co too low in energy beside many of their compounds, so one that has been made can seem unstable, most of all where that element is among its competing phases."], "structure": {"cell": {"a": 3.045, "c": 15.248}, "sites": [["V", "2g", 0, 0, 0.1005], ["V", "2g", 0, 0, 0.3012], ["Mo", "1c", 0.5, 0.5, 0], ["Mo", "2h", 0.5, 0.5, 0.2017], ["Mo", "2h", 0.5, 0.5, 0.4029], ["Cr", "1b", 0, 0, 0.5]], "relaxed_in": "r²SCAN", "starting_structure": "a calculated one from the Alexandria database"}, "values": {"plasma_frequency_eV": 6.86, "rms_fermi_velocity_1e5_m_per_s": 6.93, "resistivity_times_mean_free_path_1e-16_ohm_m2": 7.82, "lowest_plasma_frequency_eV": 6.31, "highest_plasma_frequency_eV": 7.12, "resistivity_times_mean_free_path_along_best_axis_1e-16_ohm_m2": 7.24, "resistivity_times_mean_free_path_along_worst_axis_1e-16_ohm_m2": 9.3}, "ground_state": {"method": "r²SCAN", "program": "dft", "energy_above_hull_meV_per_atom": 44, "magnetic_order": "none"}, "notes_on_the_results": {"notes": ["The plasma frequency is 7.12 eV in the ab plane and 6.31 along c, with a root mean square of 6.86. On their own k-mesh, these sums have 0.53 states per eV and atom at the Fermi level.", "The resistivity times λ is 7.24 × 10⁻¹⁶ Ω m² in the ab plane and 9.30 along c, with a harmonic mean of 7.82."]}, "run_times": {"this_property": ["r²SCAN single point with band energies (10 atoms, 324 k-points, bands at 63 k-points): 20 s on 4 vCPUs (AMD EPYC).", "r²SCAN single point with band energies, 6 runs (10 atoms, 324 k-points): from 9 s (bands at 144 k-points) to 18 s (bands at 904 k-points) on 16 vCPUs, summing to 81 s.", "BoltzTraP2, band interpolation and Boltzmann transport, 4 runs (10 atoms): from 10 s (13 bands, 63 irreducible k-points) to 15 s (14 bands, 904 irreducible k-points) on 4 vCPUs (AMD EPYC), summing to 49 s.", "Together these used 26 vCPU-minutes."]}}